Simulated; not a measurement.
{"formula": "Sr4CaMg5", "space_group": "P4/mmm", "property": "orbital make-up of the electronic states", "method": {"name": "r²SCAN, with Löwdin's projections of the states", "program": "our DFT code", "known_error": "In our tests on 61 crystals, our DFT code and VASP agreed within 0.05 eV on a centre and 1 point on a share nine times in ten, but another choice of orbitals often changes a share by 10 to 60% of itself, and typically moves a centre by 0.1 eV, or by 0.3 for an early metal's d and 0.7 for a metal's p."}, "notes": ["Our DFT code projects the states on free atoms' orbitals, made orthogonal by Löwdin's method, and our own script averages over energy, so counts and shares are approximate.", "Densities of states are of both spins, and are converged to about 5%, except beside narrow peaks and in dips. Those at the Fermi level are averaged over about 0.1 eV, so beside a steep edge they take in its tail.", "The empty d shells of Sr and Ca are projected on for the shares, and not for the counts.", "The d shells of Sr and Ca are wide enough to take in part of the neighbours' states, so their weight at the Fermi level can be too high."], "caution": "Some of these results are doubtful; see the notes after them.", "values": {"states_at_the_fermi_level_per_eV_per_atom": 0.85, "mean_states_per_eV_per_atom_in_ranges_from_the_fermi_level": {"−1.5 to 0 eV": 0.63, "−0.3 to 0 eV": 0.88, "0 to 0.3 eV": 0.81, "0 to 1.5 eV": 0.66}, "shares_at_the_fermi_level_percent": {"Sr 4d": 49, "Ca 3d": 10, "the rest": 41}, "states_at_the_fermi_level_per_eV_per_atom_of_its_element": {"Sr 4d": 1.04, "Ca 3d": 0.86}}, "structure": {"cell": {"a": 4.143, "c": 20.873}, "sites": [["Sr", "2g", 0, 0, 0.1927], ["Sr", "2g", 0, 0, 0.3974], ["Ca", "1a", 0, 0, 0], ["Mg", "1d", 0.5, 0.5, 0.5], ["Mg", "2h", 0.5, 0.5, 0.0876], ["Mg", "2h", 0.5, 0.5, 0.2954]], "relaxed_in": "r²SCAN", "starting_structure": "a calculated one from the Alexandria database"}, "ground_state": {"method": "r²SCAN", "program": "our DFT code", "energy_above_hull_meV_per_atom": 38, "magnetic_order": "none"}, "notes_on_the_results": {"notes": ["This analysis names no shell of its elements.", "Within 1.5 eV of the Fermi level the density of states, per eV and atom and averaged over about 0.1 eV, is highest (1.04) at −0.35 eV. It stays above half of that from −0.83 to +1.28 eV. Within 1.5 eV of the Fermi level it is lowest (0.33) at the lower end of that range.", "The rest of the states lies in shells that aren't named, such as most elements' outer s, or in no orbital, as between the atoms. At the Fermi level it is so large that the named shells are a poor description. Most metals' empty p shells aren't projected on, so their neighbours' counts and shares take in part of that weight."]}, "run_times": {"this_property": ["Our DFT code, r²SCAN single point with density of states (10 atoms, 243 k-points, 1,024-point k-mesh for the density of states): 28 s on 16 vCPUs (AMD EPYC)."]}}